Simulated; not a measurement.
{"material": "monolayer h-BN on Cd(0001)", "family": "monolayer boron nitride on conductors", "design": {"channel": "h-BN", "contact": "Cd", "face": null}, "system": "monolayer h-BN on Cd(0001)", "channel": "h-BN", "contact": "Cd", "contact_structure": "hcp", "contact_face": "(0001)", "method": "One unstrained sheet on a slab of the contact, relaxed in r²SCAN+rVV10 by our DFT code, with 0.1 eV of Gaussian smearing, from a structure that the learned potential PET-MAD had chosen and relaxed. The free sheet's HSE06 band edges, with spin–orbit shifts from r²SCAN in VASP, are placed by the electrostatic potential at the sheet's innermost atoms. The values are the cells' weighted mean.", "check_against_measurements": {"summary": "Against published spectra on nine clean conductors (graphite, and faces of Cu, Ni, Pt, Ir, Rh and Ru, such as those of Fernandez et al.), the hole barriers were all too low, by 0.49 eV on average. The change from one contact to another was 0.40 eV off (root mean square), against 0.93 for predicting no change, or 0.39 against 0.52 without Ni. Rh counts at the upper of its two bands, and Ru at an upper band that was read by eye from a figure of Brugger et al. (2008). With the value that they state, the change is 1.14 eV off, against 1.44. A tenth measured contact gave no result. The other properties, the metallic compounds and the layered conductors but graphite weren't compared. These figures are from single relaxations, with no second start close to the contact.", "properties": {"hole barrier": {"bar": "missed, with an error in a change of 1.14 eV if Ru counts at its source's own value, against a bar of 0.40 and 1.44 for predicting no change, though the least resolved change rests on the 0.40 eV that its upper band gives", "least_change_taken_as_resolved": "0.4 eV"}}}, "known_limit": "A grown sheet's large moiré, with its tightly and loosely bound regions, isn't represented. Free h-BN's calculated conduction edge lies at Γ and near the vacuum level, so it is probably a diffuse state outside the sheet, which a contact would move. It was shifted rigidly all the same. The barrier to the sheet's own band at K is about 0.5 eV higher.", "limits": "This is an ideal, clean and static contact to an undoped sheet, unlike a metal that is evaporated straight onto one. The free sheet's edges are moved rigidly, which leaves out the contact's screening of the gap and the mixing of their states. Barriers read from transistors can be far lower. Only pure Fe, Co and Ni have spin, and no charge density wave is looked for, though a contact's free top layer can relax into one. The sheet can shift one thin slab's work function by up to about 0.3 eV.", "definitions": "The electron barrier is the sheet's conduction edge less the Fermi level, and the hole barrier the Fermi level less its valence edge. The spacing is between the two facing planes of atoms. The work of separation parts the two without letting either relax.", "free_sheet": {"structure": "honeycomb", "lattice_A": [2.499, 2.499], "ionisation_energy_eV": 6.576, "electron_affinity_eV": 0.955}, "values": {"electron_barrier_eV": 2.394, "hole_barrier_eV": 3.227, "work_function_of_slab_underside_eV": 3.872, "vacuum_level_change_on_adding_sheet_eV": -0.45, "rigid_work_of_separation_J_per_m2": 0.317, "spacing_between_outer_planes_A": 3.628}, "cells": [{"contact_thickness": "4 planes", "contact_strains": [-0.0207, -0.0207], "area_A2": 21.64, "weight": 0.5, "values": {"electron_barrier_eV": 2.333, "hole_barrier_eV": 3.288, "work_function_of_slab_underside_eV": 3.798, "vacuum_level_change_on_adding_sheet_eV": -0.442, "rigid_work_of_separation_J_per_m2": 0.318, "spacing_between_outer_planes_A": 3.617}, "largest_force_eV_per_A": 0.006, "structure_from_learned_potential": {"cell_A": [[4.999, 0.0, 0.0], [-2.499, 4.329, 0.0], [0.0, 0.0, 26.416]], "symbols": ["B", "N", "B", "N", "B", "N", "B", "N", "Cd", "Cd", "Cd", "Cd", "Cd", "Cd", "Cd", "Cd", "Cd", "Cd", "Cd", "Cd"], "positions_A": [[2.534, 4.278, 19.416], [2.535, 5.722, 19.415], [1.286, 6.443, 19.409], [1.285, 7.886, 19.415], [5.034, 4.278, 19.409], [5.034, 5.722, 19.393], [3.784, 6.443, 19.408], [3.784, 7.886, 19.415], [0.008, 0.0, 15.941], [2.508, 1.442, 16.054], [0.008, 2.886, 15.876], [-0.833, 1.443, 12.966], [1.666, 2.886, 12.966], [1.666, 0.0, 12.966], [0.0, 0.0, 9.989], [2.499, 1.443, 9.989], [0.0, 2.886, 9.989], [-0.833, 1.443, 7.0], [1.666, 2.886, 7.0], [1.666, 0.0, 7.0]]}, "structure_after_dft": {"cell_A": [[4.999, 0.0, 0.0], [-2.499, 4.329, 0.0], [0.0, 0.0, 26.416]], "symbols": ["B", "N", "B", "N", "B", "N", "B", "N", "Cd", "Cd", "Cd", "Cd", "Cd", "Cd", "Cd", "Cd", "Cd", "Cd", "Cd", "Cd"], "positions_A": [[2.536, 4.28, 19.399], [2.536, 5.724, 19.403], [1.287, 6.445, 19.396], [1.287, 7.888, 19.403], [5.036, 4.28, 19.396], [5.036, 5.724, 19.392], [3.786, 6.445, 19.396], [3.786, 7.888, 19.403], [0.0, -0.0, 15.761], [2.5, 1.442, 15.813], [0.0, 2.886, 15.772], [-0.833, 1.443, 12.877], [1.666, 2.886, 12.877], [1.666, 0.0, 12.877], [0.0, 0.0, 10.091], [2.499, 1.443, 10.091], [0.0, 2.886, 10.091], [-0.833, 1.443, 7.192], [1.666, 2.886, 7.192], [1.666, 0.0, 7.192]]}}, {"contact_thickness": "5 planes", "contact_strains": [-0.0207, -0.0207], "area_A2": 21.64, "weight": 0.5, "values": {"electron_barrier_eV": 2.455, "hole_barrier_eV": 3.165, "work_function_of_slab_underside_eV": 3.946, "vacuum_level_change_on_adding_sheet_eV": -0.458, "rigid_work_of_separation_J_per_m2": 0.315, "spacing_between_outer_planes_A": 3.64}, "largest_force_eV_per_A": 0.01, "structure_from_learned_potential": {"cell_A": [[4.999, 0.0, 0.0], [-2.499, 4.329, 0.0], [0.0, 0.0, 29.444]], "symbols": ["B", "N", "B", "N", "B", "N", "B", "N", "Cd", "Cd", "Cd", "Cd", "Cd", "Cd", "Cd", "Cd", "Cd", "Cd", "Cd", "Cd", "Cd", "Cd", "Cd"], "positions_A": [[2.537, 4.291, 22.444], [2.537, 5.734, 22.441], [1.288, 6.456, 22.434], [1.287, 7.899, 22.441], [5.036, 4.29, 22.434], [5.036, 5.735, 22.417], [3.786, 6.456, 22.434], [3.787, 7.899, 22.441], [0.008, 0.002, 18.97], [2.508, 1.444, 19.095], [0.008, 2.888, 18.9], [-0.833, 1.443, 16.003], [1.666, 2.886, 16.003], [1.666, 0.0, 16.003], [0.0, 0.0, 12.998], [2.499, 1.443, 12.998], [0.0, 2.886, 12.998], [-0.833, 1.443, 9.992], [1.666, 2.886, 9.992], [1.666, 0.0, 9.992], [0.0, 0.0, 7.0], [2.499, 1.443, 7.0], [0.0, 2.886, 7.0]]}, "structure_after_dft": {"cell_A": [[4.999, 0.0, 0.0], [-2.499, 4.329, 0.0], [0.0, 0.0, 29.444]], "symbols": ["B", "N", "B", "N", "B", "N", "B", "N", "Cd", "Cd", "Cd", "Cd", "Cd", "Cd", "Cd", "Cd", "Cd", "Cd", "Cd", "Cd", "Cd", "Cd", "Cd"], "positions_A": [[2.536, 4.293, 22.394], [2.536, 5.736, 22.399], [1.287, 6.458, 22.392], [1.287, 7.901, 22.399], [5.036, 4.293, 22.392], [5.036, 5.736, 22.389], [3.786, 6.458, 22.392], [3.786, 7.901, 22.399], [-0.0, -0.0, 18.749], [2.499, 1.442, 18.772], [-0.0, 2.886, 18.743], [-0.833, 1.443, 15.898], [1.666, 2.886, 15.898], [1.666, 0.0, 15.898], [0.0, 0.0, 13.02], [2.499, 1.443, 13.02], [0.0, 2.886, 13.02], [-0.833, 1.443, 10.141], [1.666, 2.886, 10.141], [1.666, 0.0, 10.141], [0.0, 0.0, 7.278], [2.499, 1.443, 7.278], [0.0, 2.886, 7.278]]}}], "notes_on_the_results": {"notes": ["in the first cell, a second start, pressed to 2.2 Å from the contact, found no lower minimum close to it", "in the second cell, a second start, pressed to 2.2 Å from the contact, found no lower minimum close to it"]}, "run_times": ["starting structure from the learned potential PET-MAD, 2 runs (20 to 23 atoms): 25 to 27 s each on 16 vCPUs (AMD EPYC, Intel Xeon).", "r²SCAN+rVV10 relaxation in our DFT code, 4 runs (20 to 23 atoms): 48 to 274 s each on 16 vCPUs (AMD EPYC, Intel Xeon).", "r²SCAN+rVV10 single point in our DFT code, 2 runs (20 to 23 atoms): 48 to 64 s each on 16 vCPUs (AMD EPYC).", "r²SCAN+rVV10 single points on the whole and its two parts in our DFT code, 2 runs (20 to 23 atoms): 49 to 53 s each on 16 vCPUs (AMD EPYC, Intel Xeon)."]}